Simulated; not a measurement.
{"formula": "Ti4CoBi2", "space_group": "I4/mcm", "property": "altermagnetism and spin splitting", "method": {"name": "r²SCAN", "program": "dft", "known_error": "Its classing of a given order agreed with a second analysis for all 137 antiferromagnets in our tests, so it is as sure as the calculated order and structure."}, "notes": ["The values leave out spin–orbit coupling."], "caution": "The crystal's structure or ground state is in some doubt; see the notes after the results.", "structure": {"cell": {"a": 10.568, "c": 4.858}, "sites": [["Ti", "16k", 0.0809, 0.1926, 0], ["Co", "4a", 0, 0, 0.25], ["Bi", "8h", 0.1411, 0.6411, 0]], "relaxed_in": "r²SCAN", "starting_structure": "a calculated one from the Materials Project"}, "values": {"is_altermagnet": false, "largest_spin_moment_within_a_sphere_μB": 0.4}, "ground_state": {"method": "r²SCAN", "program": "dft", "energy_above_hull_meV_per_atom": 0, "magnetic_order": "antiferromagnetic", "kind_of_order_is_decided_in_this_method": false}, "notes_on_the_results": {"notes": ["In the calculated order, spins are parallel out to 2.95 Å, and opposed in all of the Ti–Ti pairs at 2.97 Å and in all at 3.12 Å. The real crystal's pattern can be another.", "It isn't an altermagnet, since a translation takes one spin's atoms to the other's, which makes the two spins' bands the same at every k-point. None of the orders that were searched is one.", "The remaining notes are on the crystal's structure and ground state.", "The magnetic order is undecided, since the lowest states are too close to rank with confidence. DFT often gives a metal weak moments that the real one lacks, so this one's may not be real.", "In its magnetic order, a distortion shifts atoms by up to 0.01 Å, which is averaged out in the structure that is given."]}}